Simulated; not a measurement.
{"formula": "ThCuSi", "space_group": "P-6m2", "property": "plasma frequency and Fermi velocity", "method": {"name": "r²SCAN", "program": "The DFT code and BoltzTraP2 26.3.1", "known_error": "In our tests on 28 metals, its plasma frequencies missed the measured ones by 13% in the median and were mostly too high, most of all in the magnets Fe and FeSn, at 1.7 and 2.6 times the measured."}, "notes": ["BoltzTraP2 interpolated the bands from 270 irreducible k-points. The sums over the Fermi surface are at 300 K, without spin–orbit coupling. The plasma frequency is Drude's, unscreened. All electrons are taken to have one mean free path λ, which isn't calculated. Correlations that make electrons heavier are left out.", "These are the figures of the magnetic order that is given, and can change much with that order."], "caution": "The crystal's structure or ground state is in some doubt; see the notes after the results.", "structure": {"cell": {"a": 4.104, "c": 4.153}, "sites": [["Th", "1a", 0, 0, 0], ["Cu", "1d", "1/3", "2/3", 0.5], ["Si", "1f", "2/3", "1/3", 0.5]], "relaxed_in": "r²SCAN", "starting_structure": "a calculated one from the Alexandria database"}, "values": {"plasma_frequency_eV": 3.74, "rms_fermi_velocity_1e5_m_per_s": 4.22, "resistivity_times_mean_free_path_1e-16_ohm_m2": 15.8, "lowest_plasma_frequency_eV": 3.67, "highest_plasma_frequency_eV": 3.77, "resistivity_times_mean_free_path_along_best_axis_1e-16_ohm_m2": 15.7, "resistivity_times_mean_free_path_along_worst_axis_1e-16_ohm_m2": 15.8, "spin_polarisation_of_current_percent": 8}, "ground_state": {"method": "r²SCAN", "program": "dft", "energy_above_hull_meV_per_atom": 0, "magnetic_order": "ferromagnetic"}, "notes_on_the_results": {"notes": ["The plasma frequency is 3.77 eV in the ab plane and 3.67 along c, with a root mean square of 3.74.", "The resistivity times λ is 15.8 × 10⁻¹⁶ Ω m² in the ab plane and 15.7 along c, with a harmonic mean of 15.8.", "The mean plasma frequency is 2.75 eV for the majority spin and 2.53 eV for the minority spin, which add in squares. In these sums the two spins have 0.20 and 0.41 states per eV and atom, with root-mean-square velocities of 5.44 and 3.48 × 10⁵ m/s. With one relaxation time, the current's spin polarisation is 8%, in favour of the majority spin.", "The remaining notes are on the crystal's structure and ground state.", "DFT often gives a metal weak moments that the real one lacks, so this one's may not be real."]}, "run_times": {"this_property": ["r²SCAN single point with band energies, 3 runs (3 atoms, 16×16×16 k-mesh, spin-polarised): from 33 s (bands at 96 k-points) to 59 s (bands at 320 k-points) on 4 vCPUs (Intel Xeon), summing to 2.4 min.", "BoltzTraP2, band interpolation and Boltzmann transport, 2 runs (3 atoms): 8 s (6 bands, 96 irreducible k-points) and 9 s (7 bands, 270 irreducible k-points) on 4 vCPUs (Intel Xeon).", "Together these used 11 vCPU-minutes."]}}